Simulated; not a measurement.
{"formula": "Ag3UBr2Cl6", "space_group": "C2/m", "property": "effective masses", "method": {"name": "r²SCAN+U without spin–orbit coupling or phonons, as the bare bands' conductivity masses, averaged over each edge's carriers at 300 K", "program": "The DFT code and BoltzTraP2 26.3.1", "known_error": "We have no test on magnets or on bands as narrow as its electrons', whose masses depend strongly on the functional and the U, and whose real carriers often hop as small polarons."}, "notes": ["A carrier's mass is the harmonic mean over directions.", "The distance to the next band is the least at one k-point, among the states within 0.1 eV of the edge.", "A density-of-states mass is that of one band with both spins which would hold as many carriers.", "The moments are held in their order, which a real crystal may have lost at 300 K. Another order, even of nearly the same energy, can halve or double a heavy mass.", "Values are capped at 50 mₑ. A heavier mass is only rough, and the interpolation's noise can make it far too light.", "These masses can depend strongly on the U, and with the same U two codes differed by a quarter in one of our tests. Real carriers in such a crystal may hop as small polarons, which are left out.", "In reality an actinide's 5f bands are much changed by spin–orbit coupling and by correlation, which are left out, so the figures for any edge that is made of them are only a rough guide.", "Coordinates of k are in the reciprocal axes of the conventional cell.", "The remaining notes are on the crystal's structure and ground state.", "The ground state's moments on uranium are the spins alone, without the orbital moments that spin–orbit coupling brings. The real moments on uranium, and their order, may be quite different, or they may vanish.", "In our tests on UO₂, CeO₂ and CeF₃, the gap in r²SCAN+U was about 1 to 3 eV too narrow (against the measured gaps in Chen and Kaltsoyannis, J. Phys. Chem. C 126, 11426, 2022; Lukens et al., Chemical Science, 2023; and Itoh et al., Journal of Luminescence, 2009).", "With spin–orbit coupling a gap in r²SCAN+U is usually too narrow, so it needn't be nearer the real one than the gap without.", "r²SCAN+U can choose the wrong magnetic order, or give one to a crystal that really has none."], "caution": "Some of these results are doubtful; see the notes after them.", "structure": {"cell": {"a": 14.445, "b": 7.806, "c": 6.236, "beta": 100.93}, "sites": [["Ag", "2a", 0, 0, 0], ["Ag", "4f", 0.25, 0.25, 0.5], ["U", "2d", 0, 0.5, 0.5], ["Br", "4i", 0.1683, 0, 0.2464], ["Cl", "4i", 0.3746, 0, 0.7398], ["Cl", "8j", 0.0872, 0.2662, 0.7411]], "relaxed_in": "r²SCAN+U (U = 1 eV on uranium)", "starting_structure": "a calculated one from the Alexandria database"}, "values": {"electron_mass_mₑ": 16, "electron_masses_by_direction_mₑ": {"along b": 6.8, "along c": 40, "normal to the bc plane": "over 50"}, "electron_density_of_states_mass_mₑ": 12, "effective_density_of_conduction_states_at_300_K_per_cm3": 1.1e+21, "conduction_bottom_at": "zone-boundary point k = (0.5, 0.5, −0.5)", "distance_to_the_next_conduction_band_of_its_spin_eV": 0.0, "distance_to_the_conduction_bottom_of_the_other_spin_eV": 0.49, "hole_mass_mₑ": 2.3, "hole_masses_by_direction_mₑ": {"at 10° from [101]": 1.8, "along b": 1.9, "at 24° from c": 4.4}, "hole_density_of_states_mass_mₑ": 2.7, "effective_density_of_valence_states_at_300_K_per_cm3": 1.1e+20, "valence_top_at": "zone-boundary point k = (1, 0, −0.5)", "distance_to_the_next_valence_band_of_its_spin_eV": 0.02, "distance_to_the_valence_top_of_the_other_spin_eV": 0.01}, "ground_state": {"method": "r²SCAN+U", "program": "dft", "energy_above_hull_meV_per_atom": 34, "magnetic_order": "ferromagnetic", "kind_of_order_is_decided_in_this_method": false}, "notes_on_the_results": {"notes": ["Electrons, whose edge lies at the zone-boundary point k = (0.5, 0.5, −0.5): 6.82 mₑ along b, 39.8 along c and 91 normal to the bc plane, with a harmonic mean of 16.4. Their density-of-states mass, that of one band with both spins which would hold as many carriers as all their valleys do, is 12.5 mₑ. At the edge's own wavevector, the next band of its spin lies 0.04 eV higher. Among the states within 0.1 eV of the edge, that vertical distance falls to zero. The other spin's edge lies about 0.49 eV higher.", "HSE06 puts the conduction bottom at zone-boundary point k = (0.5, 0.5, 0), so the electrons' masses may differ from these.", "The gap of these bands, 0.85 eV, is well under HSE06's, 1.88, so their edges may be other states than the real ones, or have other shapes.", "A check of the slopes at some points suggests that the interpolation makes the electrons about 12% too heavy.", "The remaining notes are on the crystal's structure and ground state.", "The magnetic order is undecided, since the lowest states are too close to rank with confidence."]}, "run_times": {"this_property": ["r²SCAN+U single point with band energies, 6 runs (12 atoms, 144 k-points, spin-polarised): from 33 s (bands at 1 k-point) to 1.7 min (bands at 320 k-points) on 16 vCPUs, summing to 6.1 min.", "BoltzTraP2, band interpolation and Boltzmann transport (12 atoms, 14 bands, 422 irreducible k-points): 8 s on 4 vCPUs (Intel Xeon).", "Together these used 98 vCPU-minutes."]}}